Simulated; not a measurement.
{"title": "H₂O(g) → OH* + H*, at the two atoms of one dimer (bare Si and bare Si) on otherwise H-covered 3C-SiC(001)-2×1", "sort": "dissociative adsorption", "process": "epitaxy on 3C-SiC from the vapour, or its doping, pretreatment or contamination", "equation": "H₂O(g) → OH* + H*", "surface": "H-covered 3C-SiC(001)-2×1: rows of dimers, eight to a cell, on the face that ends in Si. Each dangling bond bears H, except at the reacting site. The site is the two atoms of one dimer (Si and Si), which are bare. What it costs to uncover a site isn't counted. In the equation, * marks a group on the surface.", "molecules": ["water"], "series": [{"series": "dissociative adsorption, as the crystal changes (reaction: H₂O(g) → OH* + H*; face: (001)-2×1; cover of the other sites: H; site: the two atoms of one dimer)", "what_changes": "the crystal", "here": "3C-SiC, at the two atoms of one dimer (bare Si and bare Si)"}, {"series": "dissociative adsorption, as the reaction changes (crystal: 3C-SiC; face: (001)-2×1; cover of the other sites: H; at the two atoms of one dimer (bare Si and bare Si))", "what_changes": "the reaction", "here": "H₂O(g) → OH* + H*"}], "method": {"slab": "The slab has 7 atomic layers, and was built at the bulk's r²SCAN+rVV10 lattice constants. Its lowest two layers are held, as is the underside's ending of H on dimers. The top's reconstruction and cover were chosen, and weren't tested against others. For this record DFT relaxed all but the 48 held atoms of the slab's 142 (Si₆₄C₄₈H₃₀), in a periodic cell of 12.31 by 12.31 Å at 90° (1.52 nm²) that is 22.5 Å high.", "dft": "Plane-wave PAW DFT in our DFT code, with a cutoff of 540 eV (around which the plane waves fade out), a 2×2 mesh of k-points shifted from Γ by 0.5 and 0.5 of a step, Gaussian smearing of 0.02 eV and a dipole correction. Each gas is one molecule in a box, at the same cutoff. Structures were converged on r²SCAN+rVV10's own forces, to 0.03 eV/Å unless a doubt says otherwise, by our optimiser, in which a learned potential only chooses the next point. Each energy is then a single point with a search for lower electronic states, magnetic ones included. The values in HSE06-D3(BJ), rev-vdW-DF2 and RPBE are such single points on r²SCAN+rVV10's structures, and not those methods' own minima or saddles. RPBE has no dispersion term, so can put a state that dispersion binds, as it does a large adsorbed molecule, far too high.", "search": "Paths were searched with the potential PET-MAD (PET-MAD-S 1.6, learned from r²SCAN without spin), with D3(BJ) added. From 2 choices of reacting atoms it relaxed 109 poses with the bonds half made, tried to climb from 15 of them to saddles, and drove the bonds from 10 other starts, and found 21 paths, repeats included. One of the lowest paths was then tried in DFT. Each saddle has a negative curvature in DFT, and was followed down on both sides. A lower path, or another reaction altogether, may exist. Any barrier between the gas and the path's start wasn't searched for in DFT.", "zero_point_terms": "They are harmonic, from the vibrations of 11 atoms at and around the reacting bonds, with all the others held. Each is for r²SCAN+rVV10's own states, and needn't suit a method whose value is between others.", "warnings": "The optimiser's points go through the program's interface for dynamics, which can warn of a trajectory's energy whenever the search jumps to an unrelated structure. A real change of electronic state at a given structure shows against its single point, and is then listed as a doubt."}, "known_errors": ["This sort of step missed our check against measurements. Against 3 measured activation energies of hydrides' and HCl's sticking on Si(001) and Ge(001), with zero-point terms added and the lowest of our mechanisms for each, r²SCAN+rVV10 was off by 0.33 eV on average (98% of their mean size), and too low in each. On the same structures the error was 0.26 eV (77%) in HSE06-D3(BJ), 0.21 eV (62%) in rev-vdW-DF2, 0.19 eV (57%) in RPBE. An apparent activation energy of sticking is only a rough measure of the saddle's energy from the gas.", "In 94 random steps of this kind, a second search with two to four times the tries found a path more than 0.1 eV lower, or one with no barrier, in 6, where barriers averaged 1.0 eV. Six slower ones hadn't ended, and neither search can find a mechanism that wasn't among its routes.", "On our structures, mostly of non-metals, VASP's single points repeated 133 of r²SCAN+rVV10's barriers to 0.008 eV on average (1% of their mean size), and 159 reaction energies to 0.012 eV (1%). A finer k-mesh moved such values by under 0.01 eV on average (under 1%), and by 0.17 eV at most.", "Energies are electronic ones, extrapolated to no smearing, with no zero-point, thermal or entropy terms and no spin–orbit coupling. They hold for this slab and coverage, and the slab's size wasn't varied for this case."], "reacting_bonds": {"site_and_mechanism": "OH goes to a surface Si atom and H to the other", "bonds_to_form": ["O143–Si11", "H144–Si12"], "bonds_to_break": ["O143–H144"]}, "outcome": "One saddle was found on the path.", "values": [{"quantity": "barrier", "definition": "The energy of the saddle less that of the path's start.", "eV": {"r²SCAN+rVV10": 0.34, "HSE06-D3(BJ)": 0.39, "rev-vdW-DF2": 0.35, "RPBE": 0.34}, "agreement": "The slab's 3 methods with dispersion span 0.05 eV, or 15% of r²SCAN+rVV10's value.", "zero_point_term_to_add_eV": {"r²SCAN+rVV10": -0.15}}, {"quantity": "saddle's energy from the gas", "definition": "The energy of the saddle less that of the reactants apart. It's negative where the saddle lies below the gas's level.", "eV": {"r²SCAN+rVV10": -0.95, "HSE06-D3(BJ)": -0.91, "rev-vdW-DF2": -0.76, "RPBE": -0.31}, "agreement": "The slab's 3 methods with dispersion agree on the sign, and span 0.19 eV, or 20% of r²SCAN+rVV10's value. RPBE, without dispersion, has the same sign as r²SCAN+rVV10.", "zero_point_term_to_add_eV": {"r²SCAN+rVV10": -0.03}}, {"quantity": "reverse barrier", "definition": "The energy of the saddle less that of the path's end.", "eV": {"r²SCAN+rVV10": 3.05, "HSE06-D3(BJ)": 3.07, "rev-vdW-DF2": 2.85, "RPBE": 2.86}, "agreement": "The slab's 3 methods with dispersion span 0.22 eV, or 7% of r²SCAN+rVV10's value.", "zero_point_term_to_add_eV": {"r²SCAN+rVV10": -0.1}}, {"quantity": "adsorption energy", "definition": "The energy of the path's start less that of the reactants apart. It's negative where the gas binds. In that state Si11–O143 formed already, though none of the step's bonds has parted. Only places near the reacting sites were searched.", "eV": {"r²SCAN+rVV10": -1.29, "HSE06-D3(BJ)": -1.3, "rev-vdW-DF2": -1.1, "RPBE": -0.64}, "agreement": "The slab's 3 methods with dispersion agree on the sign, and span 0.20 eV, or 16% of r²SCAN+rVV10's value. RPBE, without dispersion, has the same sign as r²SCAN+rVV10.", "zero_point_term_to_add_eV": {"r²SCAN+rVV10": 0.12}}, {"quantity": "reaction energy", "definition": "The energy of the path's end less that of the reactants apart. It's negative where the step releases energy. The product is the minimum in which this path ends, and may not be the lowest.", "eV": {"r²SCAN+rVV10": -4.0, "HSE06-D3(BJ)": -3.98, "rev-vdW-DF2": -3.6, "RPBE": -3.16}, "agreement": "The slab's 3 methods with dispersion agree on the sign, and span 0.40 eV, or 10% of r²SCAN+rVV10's value. RPBE, without dispersion, has the same sign as r²SCAN+rVV10.", "zero_point_term_to_add_eV": {"r²SCAN+rVV10": 0.07}}], "rate_constants": {"about": "log₁₀ of rates in s⁻¹ over one saddle at one site, by harmonic transition-state theory. Each takes its method's energies, and r²SCAN+rVV10's quantum vibrations of the atoms that the zero-point terms cover, with those under 50 cm⁻¹ raised to that. The spread is that of the methods with dispersion. It isn't the whole error, since tunnelling, other paths, anharmonic motion and the other atoms' entropy are left out. None is given where a barrier is too low for the theory, or from a molecule that the method binds by under 3kT. They haven't been checked against measurements, and aren't rates of growth or etching.", "tables": [{"of": "From the gas over the saddle. It's for a free site and an ideal gas at 1 Torr, and holds while adsorbed molecules mostly desorb again. None is given where they would mostly fill the site.", "rates": [{"celsius": 1350, "log10_per_second": {"r²SCAN+rVV10": null, "HSE06-D3(BJ)": null, "rev-vdW-DF2": 4.8, "RPBE": 3.4}}, {"celsius": 1600, "log10_per_second": {"r²SCAN+rVV10": null, "HSE06-D3(BJ)": null, "rev-vdW-DF2": 4.5, "RPBE": 3.3}}]}, {"of": "From the path's start over the saddle. The molecule can desorb instead, so this doesn't rank gases by how readily they react.", "rates": [{"celsius": 1100, "log10_per_second": {"r²SCAN+rVV10": 12.3, "HSE06-D3(BJ)": 12.2, "rev-vdW-DF2": 12.3, "RPBE": 12.4}, "spread_in_decades": 0.1}, {"celsius": 1350, "log10_per_second": {"r²SCAN+rVV10": 12.5, "HSE06-D3(BJ)": 12.3, "rev-vdW-DF2": 12.5, "RPBE": 12.5}, "spread_in_decades": 0.2}, {"celsius": 1600, "log10_per_second": {"r²SCAN+rVV10": 12.6, "HSE06-D3(BJ)": 12.5, "rev-vdW-DF2": 12.6, "RPBE": 12.6}, "spread_in_decades": 0.1}]}, {"of": "Backwards from the path's end over the saddle.", "rates": [{"celsius": 1100, "log10_per_second": {"r²SCAN+rVV10": 2.5, "HSE06-D3(BJ)": 2.5, "rev-vdW-DF2": 3.3, "RPBE": 3.2}, "spread_in_decades": 0.8}, {"celsius": 1350, "log10_per_second": {"r²SCAN+rVV10": 4.2, "HSE06-D3(BJ)": 4.2, "rev-vdW-DF2": 4.9, "RPBE": 4.8}, "spread_in_decades": 0.7}, {"celsius": 1600, "log10_per_second": {"r²SCAN+rVV10": 5.5, "HSE06-D3(BJ)": 5.4, "rev-vdW-DF2": 6.0, "RPBE": 6.0}, "spread_in_decades": 0.6}]}]}, "notes": ["HSE06-D3(BJ)'s values are less sure, since the program warned of the surface before the step (dispersion reference change)."], "states": {"about": "All of these are r²SCAN+rVV10's, unless a key names another method. An atom's number is its place in the cell, and a bonded neighbour is any atom within about 1.3 times the sum of the covalent radii, which at a saddle can be a mere contact. Energies count from the surface before the step, with any arriving gas far away. An imaginary wavenumber is from DFT's curvature along a direction that the optimiser's model gave, so its size is a lower limit. Stiff vibrations are the harmonic ones above 1300 cm⁻¹, of the atoms around the reacting bonds alone. Bader's charges are left out where their basins were doubtful, and on a slab with covalent bonds between like atoms, where their signs can mislead. Löwdin's are on another scale, and are too positive by the electrons that their orbitals miss, as their mean shows. A slab's gap and edges are those of the whole thin slab at its k-points, surface states and underside included, so they aren't the material's own. Those points omit Γ, so they can overstate even the slab's gap, and serve only to compare states. Where a molecule has no bound empty level, its LUMO is a state of its box. The dipole is the whole cell's, and is positive where its positive end is on top.", "in_order": [{"state": "the surface before the step", "is": "a minimum", "bonded_neighbours_Å": {"Si11": "C23 1.99, C27 1.99, Si12 2.37", "Si12": "C24 1.83, C28 1.83, Si11 2.37"}, "loewdin_charges_e": {"Si11": 0.19, "Si12": 0.81, "mean of all atoms": 0.04}, "gap_eV": {"r²SCAN+rVV10": 1.06, "HSE06-D3(BJ)": 1.6}, "band_edges_from_the_vacuum_eV": {"r²SCAN+rVV10": {"highest_filled": -4.86, "lowest_empty": -3.8}, "HSE06-D3(BJ)": {"highest_filled": -5.12, "lowest_empty": -3.51}}, "dipole_e_Å": 0.03}, {"state": "the arriving gas", "is": "a molecule of H₂O", "lengths_Å": {"O143–H144": 0.96}, "stiff_vibrations_per_cm": [1642, 3812, 3915], "bonded_neighbours_Å": {"O143": "H144 0.96, H145 0.96", "H144": "O143 0.96"}, "loewdin_charges_e": {"O143": -0.73, "H144": 0.43, "mean of all atoms": 0.04}, "homo_lumo_gap_eV": {"r²SCAN+rVV10": 7.22, "HSE06-D3(BJ)": 7.97}}, {"state": "the path's start", "is": "a minimum", "energy_eV": -1.29, "lengths_Å": {"O143–Si11": 1.86, "H144–Si12": 3.49, "O143–H144": 0.97}, "stiff_vibrations_per_cm": [1572, 2932, 3727], "bonded_neighbours_Å": {"Si11": "C27 1.85, C23 1.85, O143 1.86, Si12 2.37", "Si12": "C24 1.98, C28 1.99, Si11 2.37", "O143": "H144 0.97, H145 1.01, Si11 1.86", "H144": "O143 0.97"}, "loewdin_charges_e": {"Si11": 0.9, "Si12": 0.1, "O143": -0.57, "H144": 0.46, "mean of all atoms": 0.04}, "gap_eV": {"r²SCAN+rVV10": 1.51, "HSE06-D3(BJ)": 1.97}, "dipole_e_Å": 0.42}, {"state": "the saddle", "is": "a saddle", "energy_eV": -0.95, "lengths_Å": {"O143–Si11": 1.8, "H144–Si12": 2.02, "O143–H144": 1.18}, "angles_deg": {"H144–O143–Si11": 87, "O143–H144–Si12": 128}, "imaginary_wavenumber_per_cm": 1064, "stiff_vibrations_per_cm": [1461, 3692], "bonded_neighbours_Å": {"Si11": "O143 1.80, C27 1.84, C23 1.84, Si12 2.33", "Si12": "C24 1.94, C28 1.94, Si11 2.33", "O143": "H145 0.97, H144 1.18, Si11 1.80", "H144": "O143 1.18"}, "loewdin_charges_e": {"Si11": 0.97, "Si12": 0.19, "O143": -0.62, "H144": 0.27, "mean of all atoms": 0.04}, "gap_eV": {"r²SCAN+rVV10": 1.82, "HSE06-D3(BJ)": 2.28}, "dipole_e_Å": 0.32}, {"state": "the path's end", "is": "a minimum", "energy_eV": -4.0, "lengths_Å": {"O143–Si11": 1.64, "H144–Si12": 1.49, "O143–H144": 3.68}, "stiff_vibrations_per_cm": [2203, 3699], "bonded_neighbours_Å": {"Si11": "O143 1.64, C27 1.88, C23 1.88, Si12 2.36", "Si12": "H144 1.49, C28 1.89, C24 1.89, Si11 2.36", "O143": "H145 0.97, Si11 1.64", "H144": "Si12 1.49"}, "loewdin_charges_e": {"Si11": 1.05, "Si12": 0.63, "O143": -0.74, "H144": -0.07, "mean of all atoms": 0.04}, "gap_eV": {"r²SCAN+rVV10": 2.49, "HSE06-D3(BJ)": 3.04}, "dipole_e_Å": 0.06}]}, "structures": {"about": "Positions in Å of the reacting groups and the atoms that hold them, with the vacuum along +z. The slab is periodic in its plane, so two bonded atoms may be printed a cell apart. The minima and saddles are r²SCAN+rVV10's.", "the path's start": "Si11 6.68 6.16 13.64; Si12 9.02 6.15 13.98; C23 6.17 4.61 12.76; C24 9.21 4.61 12.75; C27 6.17 7.71 12.77; C28 9.21 7.70 12.76; O143 5.80 6.21 15.28; H144 6.19 5.64 15.95; H145 4.80 6.13 15.25", "the saddle": "Si11 6.62 6.16 13.60; Si12 8.93 6.15 13.87; C23 6.15 4.59 12.76; C24 9.23 4.59 12.76; C27 6.15 7.72 12.77; C28 9.23 7.72 12.77; O143 6.47 6.16 15.40; H144 7.65 6.06 15.43; H145 5.95 5.49 15.88", "the path's end": "Si11 6.54 6.16 13.80; Si12 8.90 6.16 13.79; C23 6.17 4.62 12.77; C24 9.22 4.61 12.76; C27 6.17 7.69 12.77; C28 9.22 7.70 12.76; O143 5.94 6.16 15.33; H144 9.62 6.15 15.08; H145 4.98 6.15 15.45"}, "run_times": ["relaxations with the learned potential PET-MAD and D3(BJ) (142 atoms): 204 s on 8 vCPUs (AMD EPYC).", "search for the step's paths with the learned potential PET-MAD and D3(BJ) (145 atoms): 2,236 s on 16 vCPUs (Intel Xeon).", "r²SCAN+rVV10 relaxation in our DFT code, with the learned potential PET-MAD choosing the steps, 3 runs (142 to 145 atoms): 95 to 133 s each on 16 vCPUs (AMD EPYC).", "r²SCAN+rVV10 single point in our DFT code, with a search for lower electronic states, 6 runs (142 to 145 atoms): 113 to 328 s each on 16 vCPUs (AMD EPYC, AMD EPYC 9755, Intel Xeon, Intel Xeon Platinum 8488C).", "r²SCAN+rVV10 relaxation of a molecule in our DFT code, with the learned potential PET-MAD choosing the steps (3 atoms): 17 s on 8 vCPUs (AMD EPYC).", "r²SCAN+rVV10 single point of a molecule in our DFT code, with a search for lower electronic states (3 atoms): 13 s on 8 vCPUs (AMD EPYC).", "r²SCAN+rVV10 search for saddles and their ends in our DFT code, with the learned potential PET-MAD choosing the steps, 2 runs (145 atoms): 841 to 909 s each on 16 vCPUs (Intel Xeon).", "rev-vdW-DF2 single point of a molecule in our DFT code, with a search for lower electronic states (3 atoms): 9 s on 8 vCPUs (AMD EPYC).", "RPBE single point of a molecule in our DFT code, with a search for lower electronic states (3 atoms): 5 s on 8 vCPUs (AMD EPYC).", "HSE06-D3(BJ) single point of a molecule in our DFT code, with a search for lower electronic states (3 atoms): 10 s on 8 vCPUs (AMD EPYC).", "rev-vdW-DF2 single point in our DFT code, with a search for lower electronic states (142 atoms): 486 s on 16 vCPUs (Intel Xeon).", "RPBE single point in our DFT code, with a search for lower electronic states (142 atoms): 131 s on 16 vCPUs (Intel Xeon 6975P-C).", "HSE06-D3(BJ) single point in our DFT code, with a search for lower electronic states (142 atoms): 19 s on one H100.", "rev-vdW-DF2 single points on 3 structures in our DFT code, with a search for lower electronic states (145 atoms): 175 s on 16 vCPUs (AMD EPYC).", "RPBE single points on 3 structures in our DFT code, with a search for lower electronic states (145 atoms): 283 s on 16 vCPUs (AMD EPYC 9755).", "HSE06-D3(BJ) single points on 3 structures in our DFT code, with a search for lower electronic states (145 atoms): 56 s on one H100.", "r²SCAN+rVV10 force constants by finite differences in our DFT code, 4 runs (142 to 145 atoms): 503 to 2,049 s each on 16 vCPUs (AMD EPYC, Intel Xeon).", "r²SCAN+rVV10 force constants by finite differences in our DFT code (3 atoms): 33 s on 8 vCPUs (AMD EPYC)."]}